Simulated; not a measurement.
{"formula": "VMnB2", "space_group": "Pnma", "property": "relaxed structure and formation energy", "method": {"name": "r²SCAN", "program": "dft", "known_error": "On magnetic metals in our tests, it missed measured formation enthalpies by 0.08 eV per atom and volumes by 2% on average. Its competing phases and elements may have used any of our builds. Put on one zero, their energies agreed within 0.13 meV per atom in nine of ten, but about one magnetic run in fifty ended in another state."}, "notes": ["The hull is built from a list of measured and predicted phases of these elements, in the same method. Most of those were relaxed by a learned potential and then loosely by DFT, which in a few left the potential's cell as it was.", "In our tests the cohesive energies of 22 transition metals missed by 0.4 eV per atom on average, and a compound carries its elements' errors in proportion.", "The states at the Fermi level are averaged over about 0.1 eV.", "A label such as B1 counts that element's sites, in the structure's order.", "The formation energy is relative to bcc V, antiferromagnetic δ-Mn (lower in r²SCAN than its usual form) and α-rhombohedral B.", "Our list of phases has no other structure of this formula, so none was compared.", "r²SCAN can give a metal moments that are too large, or that the real one lacks, and can choose the wrong order."], "caution": "Some of these results are doubtful; see the notes after them.", "structure": {"cell": {"a": 5.99, "b": 2.938, "c": 8.069}, "sites": [["V", "4c", 0.1333, 0.25, 0.125], ["Mn", "4c", -0.0118, 0.25, 0.6138], ["B", "4c", 0.1515, 0.25, 0.8339], ["B", "4c", 0.2556, 0.25, 0.4255]], "relaxed_in": "r²SCAN", "before_relaxation": {"source": "a guess, made by putting other elements into a known structure and scaling its cell", "space_group": "Pnma", "cell": {"a": 5.896, "b": 3.03, "c": 7.975}, "sites": [["V", "4c", 0.135, 0.25, 0.13], ["Mn", "4c", 0.008, 0.25, 0.618], ["B", "4c", 0.175, 0.25, 0.84], ["B", "4c", 0.242, 0.25, 0.404]]}}, "values": {"formation_energy_eV_per_atom": -0.456, "energy_above_hull_meV_per_atom": 237, "cohesive_energy_eV_per_atom": 5.53, "band_gap_eV": 0.0, "states_at_fermi_level_per_eV_per_atom": 0.51, "unenhanced_sommerfeld_coefficient_mJ_per_K2_per_mol_of_atoms": 1.19, "density_g_per_cm3": 5.96, "volume_Å3_per_atom": 8.87, "magnetic_order": "antiferromagnetic", "kind_of_order_is_decided_in_this_method": true, "net_moment_μB_per_formula_unit": 0.0, "dimensions_of_bonding": 3, "is_polar": false, "nearest_neighbours_Å": {"B–B": 1.74, "Mn–B": 2.03, "V–B": 2.28}, "neighbours": {"V": "9 B at 2.28 to 2.58 Å, 5 Mn (2 at 2.67, 2 at 2.70 and 1 at 2.87 Å) and 4 V (2 at 2.94 and 2 at 2.96 Å)", "Mn": "5 B at 2.03 to 2.21 Å, 4 Mn (2 at 2.36 and 2 at 2.94 Å) and 5 V (2 at 2.67, 2 at 2.70 and 1 at 2.87 Å)", "B1": "2 B at 1.74 Å (116° apart), 2 Mn at 2.03 and 2.06 Å and 5 V (2 at 2.28, 1 at 2.35 and 2 at 2.58 Å)", "B2": "2 B at 1.74 Å (116° apart), 3 Mn (2 at 2.10 and 1 at 2.21 Å) and 4 V (2 at 2.28, 1 at 2.30 and 1 at 2.53 Å)"}, "lowest_mixture_of_other_formulas": [{"formula": "MnB", "space_group": "Pnma", "share_of_atoms": 0.5, "formation_energy_eV_per_atom": -0.468, "structure_is_from": "the Materials Project"}, {"formula": "VB", "space_group": "Cmcm", "share_of_atoms": 0.5, "formation_energy_eV_per_atom": -0.917, "structure_is_from": "the Materials Project"}], "energy_above_that_mixture_meV_per_atom": 237}, "notes_on_the_results": {"notes": ["DFT reaches this structure both by itself and after a learned potential has taken the relaxation's first steps. No distortion of lower symmetry was looked for, except any that an order of spins or orbitals brings, so the crystal may be unstable against one.", "In its magnetic order, a distortion strains the crystal by up to 0.7% and shifts atoms by up to 0.03 Å, which is averaged out in the structure that is given."]}, "run_times": {"relaxation_and_ground_state": ["The learned potential PET-OMat, first guess at the structure, which DFT may not use (16 atoms): 12 s on 4 vCPUs (Intel Xeon).", "r²SCAN single point, 3 runs (16 atoms): from 12 s (72 k-points, spin-polarised) to 20 s (300 k-points, light settings) on 4 vCPUs (Intel Xeon), summing to 44 s.", "r²SCAN single point, 24 runs (spin-polarised): from 4 s (16 atoms, 300 k-points, light settings) to 82 s (32 atoms, 400 k-points) on 16 vCPUs, summing to 8.3 min.", "r²SCAN relaxation, 7 runs (spin-polarised): from 14 s (16 atoms, 120 k-points, 6 steps) to 1.7 min (32 atoms, 160 k-points, 8 steps) on 16 vCPUs (Intel Xeon), summing to 5.4 min.", "r²SCAN single point, 2 runs (16 atoms, spin-polarised, light settings): 34 s (300 k-points) and 43 s (320 k-points) on 16 vCPUs (Intel Xeon).", "r²SCAN single point with band energies (32 atoms, 400 k-points, bands at 394 k-points, spin-polarised): 2.1 min on 16 vCPUs (Intel Xeon).", "Together these used 4.6 vCPU-hours."]}}